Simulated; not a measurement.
{"material": "amorphous Al₅₅Hf₄₅ oxynitride with 46% N", "family": "amorphous high-κ oxides", "design": {"base": "Hf", "second": "Al", "second_percent": 55, "third": null, "third_percent": 0, "fourth": null, "fourth_percent": 0, "nitrogen": 46}, "nominal_atomic_percent": {"Al": 22.89, "Hf": 18.73, "N": 26.85, "O": 31.52}, "method": "One cell of this glass, which learned potentials quenched from the melt and DFT then relaxed. One cell's values scatter about the glass's. Springs kept the hot anions from pairing. So fast a quench leaves more disorder than a real glass has, and the composition may really crystallise or unmix. VASP then calculated the cells in r²SCAN+rVV10 at one k-point, without spin. A cell counts as relaxed if no force is over 0.15 eV/Å. A learned potential proposes how the ions follow a strain or a field, and directions in which it slides are pinned. That can leave one cell's modulus a fifth too high. The moduli are Voigt's averages, an upper bound. Neighbours are counted within 1.32 times the cation's usual distance to its three nearest anions, and their means are over the cations. The mean bond length averages each kind of bond's median. The formation energy is from the elements' crystals and molecules, whose runs had their own cutoff and k-meshes, with no correction. The electrons' responses are plain r²SCAN's. The spectrum is of independent electrons on a finer mesh, with the empty bands raised by HSE06's shift. Tauc's line is fitted where α is 30,000 to 200,000 per cm, and no gap is given where it ends well below the cells' lowest transitions. The index is at 633 nm, from ε∞ in a finite field, with that spectrum's dispersion.", "check_against_measurements": {"summary": "Against measurements on dense films and bulk glasses of oxides and oxynitrides, this method's mean error, and its root-mean-square error in a change, were: density 1% low and 5% (45 cases); Young's modulus 18% low and 21% (29 cases); index 1% high and 3% (34 cases); dielectric constant κ 3% low and 37% (76 cases); Tauc gap 13% low and 23% (31 cases, and 1 with no value). Over amorphous materials of all sorts, they were 1% high and 2% for 50 bond lengths, and 1% high and 13% for 53 coordination numbers. No formation energy or thermal conductivity was compared.", "properties": {"density": {"bar": "met", "least_change_taken_as_resolved": "12%"}, "Young's modulus": {"bar": "missed, with an error in a change of 21% (23% among films), against a bar of 11% and 64% for predicting no change", "least_change_taken_as_resolved": "26%"}, "refractive index": {"bar": "missed, with an error in a change of 4.1% among films, against a bar of 3.5% and 19% for predicting no change", "least_change_taken_as_resolved": "7%"}, "dielectric constant κ": {"bar": "missed, with an error in a change of 37% (45% among films), against a bar of 15% and 90% for predicting no change", "least_change_taken_as_resolved": "57%"}, "Tauc gap": {"bar": "missed, with an error in a change of 23%, against a bar of 9% and 39% for predicting no change", "least_change_taken_as_resolved": "26%"}, "mean bond length": {"bar": "missed, with an error in a change of 2.7% among films, against a bar of 2% and 22% for predicting no change", "least_change_taken_as_resolved": "4%"}, "mean coordination number": {"bar": "missed, with an error in a change of 13% (15% among films), against a bar of 10% and 69% for predicting no change", "least_change_taken_as_resolved": "17%"}}}, "atoms_in_the_cell": {"Al": 23, "Hf": 19, "N": 27, "O": 32}, "density_g_per_cm3": 6.994, "youngs_modulus_gpa": 166.758, "mean_coordination": 5.143, "mean_bond_length_angstrom": 2.011, "formation_energy_ev_per_atom": -2.505, "bulk_modulus_gpa": 148.106, "shear_modulus_gpa": 63.535, "failures": [], "structure_from_the_learned_potential": {"cubic_cell_side_angstrom": 10.563, "positions_angstrom": {"Al": [[1.729, 9.082, 1.836], [1.662, 7.677, 4.859], [10.242, 2.842, 1.658], [0.553, 0.417, 0.101], [4.175, 7.741, 0.622], [10.422, 9.891, 3.735], [1.818, 3.65, 7.311], [2.653, 8.792, 7.518], [8.385, 9.472, 9.575], [7.101, 3.736, 4.416], [8.24, 7.54, 7.882], [2.582, 1.149, 8.642], [6.717, 5.904, 2.586], [8.556, 0.344, 1.443], [3.947, 6.747, 3.052], [9.39, 5.485, 9.852], [9.462, 7.607, 1.51], [2.028, 1.751, 2.326], [0.579, 8.095, 9.419], [1.88, 1.61, 5.358], [6.307, 6.458, 10.094], [1.786, 3.609, 10.266], [1.412, 6.26, 1.018]], "Hf": [[1.182, 4.419, 3.631], [4.819, 1.837, 5.659], [9.819, 2.486, 8.954], [5.133, 2.837, 9.234], [7.491, 3.514, 0.558], [10.056, 5.062, 6.588], [9.684, 2.246, 5.143], [7.388, 1.417, 7.342], [10.533, 9.983, 6.766], [6.603, 8.64, 1.963], [3.768, 9.839, 3.86], [5.427, 9.361, 9.009], [3.609, 5.714, 8.693], [6.795, 4.752, 7.406], [8.873, 7.097, 4.707], [4.769, 0.683, 1.005], [4.237, 5.226, 5.319], [5.457, 7.964, 5.815], [6.922, 0.343, 4.034]], "N": [[4.438, 8.919, 7.295], [5.369, 6.11, 6.798], [8.245, 4.807, 5.553], [8.121, 7.15, 2.775], [9.497, 1.328, 7.255], [5.569, 6.789, 1.418], [4.226, 0.859, 9.499], [0.368, 0.648, 4.996], [5.106, 9.305, 0.573], [1.522, 3.358, 1.549], [7.064, 7.996, 9.227], [5.295, 3.646, 4.901], [5.833, 9.05, 3.84], [1.195, 1.812, 9.703], [7.642, 2.049, 5.036], [5.777, 2.727, 7.319], [7.703, 2.82, 9.102], [9.666, 8.767, 8.347], [0.255, 6.357, 5.122], [5.575, 4.912, 9.262], [3.563, 7.675, 4.694], [3.005, 0.163, 2.037], [0.391, 4.142, 8.409], [8.639, 5.76, 8.123], [2.736, 7.504, 1.669], [0.71, 3.502, 5.746], [10.423, 6.863, 0.046]], "O": [[9.675, 3.884, 0.203], [10.529, 8.779, 2.267], [5.082, 1.087, 3.662], [2.357, 2.487, 3.907], [2.083, 7.503, 8.622], [2.673, 2.093, 6.972], [5.549, 6.214, 3.937], [7.155, 4.214, 2.663], [7.588, 7.75, 6.19], [8.577, 2.117, 1.486], [1.227, 9.369, 0.048], [6.752, 0.246, 1.83], [1.694, 9.159, 3.733], [0.475, 5.841, 2.43], [2.354, 5.369, 10.362], [0.395, 0.979, 1.814], [7.772, 5.571, 0.253], [8.809, 10.547, 3.198], [3.03, 5.292, 3.59], [3.167, 3.532, 9.001], [4.544, 7.312, 9.546], [5.665, 2.57, 0.659], [8.372, 9.044, 0.832], [10.041, 3.231, 3.373], [9.369, 0.392, 10.28], [9.668, 8.935, 5.107], [1.424, 8.602, 6.298], [3.248, 0.403, 5.355], [7.118, 10.53, 8.76], [2.839, 5.041, 6.876], [1.744, 10.289, 7.978], [6.162, 0.241, 6.039]]}}, "structure_relaxed_by_dft": {"cubic_cell_side_angstrom": 10.519, "positions_angstrom": {"Al": [[1.706, 9.037, 1.815], [1.665, 7.61, 4.827], [10.172, 2.855, 1.648], [0.589, 0.436, 0.084], [4.178, 7.713, 0.626], [10.347, 9.79, 3.724], [1.855, 3.638, 7.323], [2.63, 8.76, 7.474], [8.361, 9.452, 9.546], [7.027, 3.721, 4.394], [8.212, 7.501, 7.901], [2.6, 1.13, 8.585], [6.706, 5.881, 2.586], [8.522, 0.373, 1.434], [3.986, 6.719, 3.015], [9.42, 5.422, 9.783], [9.703, 7.186, 1.735], [1.999, 1.808, 2.296], [0.588, 8.041, 9.406], [1.839, 1.613, 5.333], [6.314, 6.429, 10.074], [1.751, 3.64, 10.144], [1.519, 6.143, 1.018]], "Hf": [[1.132, 4.434, 3.689], [4.742, 1.824, 5.643], [9.75, 2.413, 8.934], [5.097, 2.828, 9.195], [7.432, 3.527, 0.557], [10.033, 5.015, 6.591], [9.618, 2.209, 5.104], [7.331, 1.405, 7.29], [10.48, 9.91, 6.734], [6.655, 8.623, 1.915], [3.73, 9.781, 3.818], [5.399, 9.324, 8.997], [3.662, 5.737, 8.58], [6.755, 4.743, 7.356], [8.779, 7.004, 4.74], [4.74, 0.702, 1.053], [4.19, 5.22, 5.281], [5.433, 7.96, 5.801], [6.859, 0.366, 3.988]], "N": [[4.411, 8.909, 7.266], [5.273, 6.082, 6.822], [8.202, 4.796, 5.526], [8.135, 7.08, 2.784], [9.44, 1.324, 7.192], [5.556, 6.755, 1.434], [4.23, 0.844, 9.46], [0.351, 0.615, 4.952], [5.086, 9.282, 0.62], [1.485, 3.447, 1.519], [7.048, 7.964, 9.239], [5.23, 3.628, 4.867], [5.834, 9.01, 3.823], [1.248, 1.821, 9.65], [7.573, 2.047, 5.015], [5.735, 2.738, 7.271], [7.655, 2.787, 9.04], [9.644, 8.714, 8.333], [0.262, 6.27, 5.078], [5.586, 4.896, 9.246], [3.569, 7.627, 4.67], [2.93, 0.179, 2.015], [0.425, 4.136, 8.45], [8.617, 5.719, 8.099], [2.748, 7.472, 1.68], [0.7, 3.451, 5.75], [10.468, 6.754, 0.048]], "O": [[9.607, 3.838, 0.196], [10.457, 8.714, 2.233], [4.995, 1.077, 3.615], [2.304, 2.528, 3.892], [2.089, 7.474, 8.584], [2.711, 2.088, 6.905], [5.568, 6.167, 3.954], [7.1, 4.187, 2.647], [7.527, 7.69, 6.221], [8.506, 2.129, 1.495], [1.222, 9.333, 0.041], [6.7, 0.3, 1.853], [1.671, 9.091, 3.712], [0.402, 5.923, 2.414], [2.476, 5.346, 10.304], [0.369, 1.047, 1.774], [7.784, 5.552, 0.263], [8.762, 10.514, 3.201], [2.971, 5.306, 3.548], [3.158, 3.549, 8.867], [4.548, 7.316, 9.507], [5.619, 2.566, 0.655], [8.301, 9.177, 0.807], [9.974, 3.27, 3.359], [9.373, 0.492, 10.162], [9.602, 8.84, 5.095], [1.405, 8.529, 6.263], [3.189, 0.389, 5.299], [7.097, 10.462, 8.69], [2.765, 5.066, 6.792], [1.721, 10.262, 7.907], [6.085, 0.243, 6.012]]}}, "run_times": ["melt and quench on the learned potential PET-MAD-S 1.6 (with VASP's single points, to correct its pressure), 6 runs (101 to 103 atoms): 4,839 to 7,153 s each on 4 vCPUs (AMD EPYC).", "r²SCAN+rVV10 relaxation in VASP, 6 runs (101 to 103 atoms): 260 to 577 s each on 16 vCPUs (AMD EPYC, Intel Xeon).", "r²SCAN response to a field in VASP, 4 runs (101 to 103 atoms): 755 to 1,446 s each on 16 vCPUs (AMD EPYC, Intel Xeon).", "r²SCAN+rVV10 force constants in VASP, 4 runs (101 to 103 atoms): 452 to 845 s each on 16 vCPUs (AMD EPYC, Intel Xeon).", "r²SCAN+rVV10 elastic constants in VASP, 6 runs (101 to 103 atoms): 605 to 1,102 s each on 16 vCPUs (AMD EPYC).", "HSE06 levels in VASP, 4 runs (101 to 103 atoms): 162 to 215 s each on 16 vCPUs (AMD EPYC).", "r²SCAN optical spectrum in VASP, 4 runs (101 to 103 atoms): 589 to 923 s each on 16 vCPUs (AMD EPYC)."]}